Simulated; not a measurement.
{"material": "amorphous Mg₀.₈Ta₀.₂O₁.₃ on GaN", "family": "amorphous insulators on GaN and silicon carbide", "design": {"channel": "GaN", "host": "Mg", "guest": "Ta", "share": 0.2, "nitrogen": 0}, "what": "one cell of amorphous Mg₀.₈Ta₀.₂O₁.₃", "formula": "Mg40Ta10O65", "method": "Quenched from the melt with the learned potential PET-MAD, which also gave the vibrations, and relaxed with its cell in r²SCAN (our DFT code). The gap with vibrations is from one snapshot, so its difference from the gap at rest is noisy. A gap is at Γ. It passes over one filled level for every 20 anions, and up to as many empty ones that are spread over fewer than ten atoms. The optical permittivity is from r²SCAN in VASP.", "check_against_measurements": {"summary": "Barriers for holes were compared with 18 photoemission values from three groups, mostly of simple oxides on GaN. A change of insulator within one group's values was 0.63 eV off, against 1.03 eV for predicting no change, but among the metal oxides alone it was hardly better than predicting no change. Barriers for electrons failed the same check (1.6 eV off, no better than no change), and oxynitrides, the interface's own dipole and the other properties are unchecked.", "properties": {"barrier for holes": {"bar": "missed, with an error in a change of 0.63 eV, where 0.5 was allowed and predicting no change gives 1.03", "least_change_taken_as_resolved": "0.65 eV"}}, "failed": {"barrier for electrons": "an error in a change of 1.63 eV, against a bar of 0.50 and 1.60 for predicting no change"}}, "known_limit": "Against 12 measured cases on GaN and SiC, ten of this method's conduction edges were within about 0.8 eV, as often high as low. MgO's was about 3 eV too low, and that of an oxide of Al and Ti 1.5 eV too high. So a change in the barrier for electrons between insulators was no better than predicting none.", "caveats": ["By our own rule, a cell is partly crystallised if its cations' strongest Bragg peak is over half a perfect crystal's. Glassy ones have 0.15 to 0.4 of it, and some lie between.", "The hybrid's gaps of these glasses can miss those of real films by about 2 eV either way. Silica's is 9.9 eV against a measured 8.9 (Afanas'ev and Stesmans, 2000), and MgO's barriers on GaN are 2.3 eV for holes and 0.1 for electrons, against a measured 1.2 and 2.8 (Supardan and colleagues, 2019)."], "quench_ps": 14.7, "partly_crystallised": false, "density_g_cm3": 4.414, "optical_permittivity_zz": 3.056, "gap_ev": {"r2scan": 3.987, "hse06": 5.001, "dielectric_dependent_pbe0": 6.467, "dielectric_dependent_pbe0_with_vibrations": 6.181}, "cations": {"Mg": {"anions_around": 4.525, "median_bond_angstrom": 2.015}, "Ta": {"anions_around": 5.4, "median_bond_angstrom": 1.941}}, "largest_force_left_ev_angstrom": 0.014, "structure_from_learned_potential": {"lattice_angstrom": [[11.3, 0.0, 0.0], [0.0, 11.3, 0.0], [0.0, 0.0, 11.3]], "sites_fractional": [["O", 0.5508, 0.7165, 0.7013], ["Mg", 0.04, 0.2912, 0.583], ["Mg", 0.3272, 0.4044, 0.1656], ["O", 0.0735, 0.1368, 0.2039], ["Ta", 0.6638, 0.7808, 0.0611], ["O", 0.5395, 0.5264, 0.5696], ["Ta", 0.669, 0.0427, 0.2706], ["Mg", 0.2198, 0.6268, 0.9333], ["O", 0.596, 0.516, 0.3281], ["O", 0.2863, 0.1561, 0.3918], ["O", 0.2031, 0.995, 0.9486], ["O", 0.0936, 0.7504, 0.9012], ["O", 0.7437, 0.8228, 0.6222], ["O", 0.3391, 0.8865, 0.4625], ["O", 0.5301, 0.9883, 0.5847], ["Mg", 0.3858, 0.668, 0.1377], ["Ta", 0.073, 0.8153, 0.7497], ["O", 0.6535, 0.1508, 0.1329], ["O", 0.6849, 0.9093, 0.3746], ["Mg", 0.1256, 0.5789, 0.2099], ["Mg", 0.8143, 0.206, 0.0937], ["Mg", 0.1799, 0.8593, 0.0582], ["Mg", 0.8152, 0.9141, 0.4889], ["Ta", 0.4641, 0.563, 0.4129], ["Mg", 0.9657, 0.0163, 0.1357], ["O", 0.9061, 0.3436, 0.1486], ["Mg", 0.452, 0.9394, 0.1376], ["Mg", 0.1745, 0.5031, 0.608], ["Mg", 0.362, 0.0242, 0.8809], ["Ta", 0.6708, 0.6761, 0.5932], ["O", 0.3151, 0.6009, 0.5459], ["O", 0.6423, 0.1666, 0.393], ["O", 0.9066, 0.0911, 0.9965], ["O", 0.0057, 0.7023, 0.6507], ["O", 0.9976, 0.4016, 0.8931], ["Mg", 0.3292, 0.2566, 0.6706], ["O", 0.6386, 0.9281, 0.1434], ["O", 0.2169, 0.4619, 0.0203], ["O", 0.1241, 0.9608, 0.3757], ["Mg", 0.8387, 0.4726, 0.5327], ["O", 0.2085, 0.3359, 0.5722], ["Mg", 0.2585, 0.7263, 0.4378], ["O", 0.1519, 0.5229, 0.7839], ["O", 0.2966, 0.0974, 0.7288], ["Mg", 0.8467, 0.9634, 0.9027], ["O", 0.7138, 0.3633, 0.494], ["O", 0.7314, 0.0336, 0.797], ["O", 0.0018, 0.1899, 0.7248], ["Mg", 0.9677, 0.6815, 0.4779], ["Mg", 0.5742, 0.3352, 0.3639], ["Mg", 0.9739, 0.538, 0.7606], ["Mg", 0.4729, 0.7551, 0.8761], ["O", 0.9757, 0.5694, 0.1105], ["O", 0.4432, 0.515, 0.0856], ["O", 0.8036, 0.2964, 0.9403], ["Mg", 0.199, 0.1275, 0.0754], ["O", 0.9784, 0.2611, 0.4165], ["Mg", 0.1365, 0.0869, 0.8049], ["Mg", 0.8695, 0.0833, 0.6876], ["O", 0.8994, 0.8115, 0.3854], ["O", 0.6898, 0.6792, 0.1847], ["Ta", 0.176, 0.3816, 0.8878], ["Ta", 0.2858, 0.0019, 0.3454], ["O", 0.5387, 0.2786, 0.9333], ["O", 0.8366, 0.0739, 0.2591], ["Mg", 0.4179, 0.6012, 0.6884], ["Mg", 0.0396, 0.3045, 0.2511], ["O", 0.6989, 0.2413, 0.6877], ["O", 0.477, 0.0027, 0.3015], ["O", 0.6335, 0.7049, 0.9158], ["O", 0.1787, 0.4125, 0.2673], ["O", 0.4891, 0.2883, 0.5992], ["Mg", 0.9537, 0.7213, 0.0212], ["O", 0.2225, 0.6916, 0.0984], ["Mg", 0.5849, 0.1443, 0.563], ["O", 0.4542, 0.9074, 0.8016], ["Mg", 0.6122, 0.9178, 0.7233], ["O", 0.8146, 0.8304, 0.0042], ["O", 0.9776, 0.9506, 0.7722], ["Mg", 0.8088, 0.2182, 0.4429], ["O", 0.798, 0.6248, 0.4714], ["O", 0.3734, 0.6168, 0.8539], ["O", 0.3314, 0.2429, 0.1031], ["Ta", 0.6175, 0.3854, 0.6506], ["O", 0.5751, 0.7187, 0.455], ["Mg", 0.7411, 0.7319, 0.3416], ["O", 0.4792, 0.7893, 0.0583], ["O", 0.278, 0.9591, 0.1816], ["Mg", 0.0027, 0.0906, 0.3729], ["O", 0.8778, 0.5929, 0.8955], ["Mg", 0.6015, 0.4939, 0.1548], ["O", 0.2123, 0.8563, 0.6829], ["O", 0.1358, 0.2213, 0.9284], ["O", 0.9948, 0.4648, 0.5969], ["O", 0.3768, 0.6672, 0.3145], ["O", 0.1075, 0.6774, 0.3668], ["Mg", 0.4436, 0.4583, 0.9146], ["Mg", 0.3632, 0.9504, 0.6503], ["Mg", 0.2545, 0.3269, 0.4057], ["Mg", 0.6843, 0.201, 0.8576], ["O", 0.4039, 0.4103, 0.3851], ["Mg", 0.9571, 0.2287, 0.8925], ["O", 0.7211, 0.493, 0.0321], ["O", 0.7457, 0.5346, 0.6772], ["Ta", 0.8821, 0.4558, 0.0199], ["O", 0.457, 0.06, 0.0196], ["O", 0.5356, 0.3292, 0.1965], ["Ta", 0.4969, 0.2144, 0.0752], ["Mg", 0.7068, 0.5609, 0.8612], ["Mg", 0.5195, 0.8911, 0.4403], ["O", 0.3246, 0.3567, 0.8154], ["O", 0.5725, 0.4555, 0.7944], ["Mg", 0.0426, 0.8246, 0.2974], ["O", 0.8675, 0.0708, 0.5171], ["O", 0.0229, 0.8549, 0.131]]}, "structure_after_r2scan": {"lattice_angstrom": [[11.247, -0.139, 0.198], [-0.139, 11.516, -0.141], [0.198, -0.141, 11.107]], "sites_fractional": [["O", 0.5404, 0.7147, 0.6985], ["Mg", 0.036, 0.2925, 0.5855], ["Mg", 0.3196, 0.4114, 0.1722], ["O", 0.0761, 0.1385, 0.2052], ["Ta", 0.665, 0.7785, 0.0581], ["O", 0.5318, 0.523, 0.569], ["Ta", 0.6652, 0.0428, 0.2673], ["Mg", 0.2158, 0.6247, 0.9357], ["O", 0.5981, 0.5112, 0.3344], ["O", 0.2931, 0.1565, 0.3924], ["O", 0.2013, 0.9971, 0.9497], ["O", 0.0956, 0.7494, 0.9053], ["O", 0.7412, 0.822, 0.6212], ["O", 0.3397, 0.8877, 0.4636], ["O", 0.5362, 0.9853, 0.5821], ["Mg", 0.3842, 0.6668, 0.1363], ["Ta", 0.0774, 0.8138, 0.7539], ["O", 0.6499, 0.144, 0.1282], ["O", 0.685, 0.9081, 0.3644], ["Mg", 0.1181, 0.581, 0.2165], ["Mg", 0.8127, 0.204, 0.0958], ["Mg", 0.1809, 0.8589, 0.0588], ["Mg", 0.8061, 0.9195, 0.485], ["Ta", 0.4595, 0.5616, 0.4114], ["Mg", 0.9668, 0.0183, 0.1348], ["O", 0.9026, 0.3446, 0.1509], ["Mg", 0.4546, 0.938, 0.1335], ["Mg", 0.1732, 0.5, 0.6017], ["Mg", 0.3639, 0.0275, 0.8808], ["Ta", 0.6669, 0.6754, 0.593], ["O", 0.3132, 0.6009, 0.5457], ["O", 0.642, 0.1658, 0.3938], ["O", 0.9112, 0.0925, 0.996], ["O", 0.007, 0.701, 0.6556], ["O", 0.0009, 0.4, 0.8944], ["Mg", 0.3292, 0.254, 0.6572], ["O", 0.6405, 0.9285, 0.1324], ["O", 0.2236, 0.4603, 0.0167], ["O", 0.1238, 0.9675, 0.3856], ["Mg", 0.8426, 0.4785, 0.529], ["O", 0.206, 0.3348, 0.5708], ["Mg", 0.2604, 0.7273, 0.4421], ["O", 0.1565, 0.523, 0.782], ["O", 0.3038, 0.0967, 0.7248], ["Mg", 0.8468, 0.9651, 0.9039], ["O", 0.7214, 0.3632, 0.497], ["O", 0.7389, 0.0363, 0.7954], ["O", 0.0083, 0.1862, 0.7242], ["Mg", 0.9641, 0.6958, 0.4819], ["Mg", 0.5665, 0.3319, 0.3751], ["Mg", 0.9801, 0.5382, 0.7625], ["Mg", 0.476, 0.7553, 0.8725], ["O", 0.9712, 0.5705, 0.1149], ["O", 0.4442, 0.5127, 0.0936], ["O", 0.8048, 0.2926, 0.9412], ["Mg", 0.2008, 0.1345, 0.0736], ["O", 0.9796, 0.2606, 0.4183], ["Mg", 0.1399, 0.0869, 0.8051], ["Mg", 0.8837, 0.0727, 0.6862], ["O", 0.8997, 0.8175, 0.3873], ["O", 0.6913, 0.6808, 0.1811], ["Ta", 0.1796, 0.3817, 0.8819], ["Ta", 0.2882, 0.0018, 0.3501], ["O", 0.5362, 0.2764, 0.9357], ["O", 0.8348, 0.0811, 0.2566], ["Mg", 0.4106, 0.595, 0.6919], ["Mg", 0.0339, 0.3039, 0.2501], ["O", 0.6726, 0.2399, 0.6896], ["O", 0.4809, 0.0029, 0.3008], ["O", 0.637, 0.7029, 0.9091], ["O", 0.1666, 0.4173, 0.2701], ["O", 0.4878, 0.2926, 0.5724], ["Mg", 0.952, 0.721, 0.0272], ["O", 0.2188, 0.6908, 0.1028], ["Mg", 0.5784, 0.1438, 0.5633], ["O", 0.4578, 0.909, 0.8051], ["Mg", 0.6167, 0.9234, 0.7217], ["O", 0.8194, 0.8285, 0.9985], ["O", 0.9852, 0.9487, 0.7706], ["Mg", 0.8084, 0.216, 0.44], ["O", 0.8008, 0.626, 0.468], ["O", 0.3745, 0.6165, 0.8625], ["O", 0.3303, 0.2502, 0.1144], ["Ta", 0.6141, 0.3868, 0.6467], ["O", 0.5784, 0.717, 0.4531], ["Mg", 0.7446, 0.7313, 0.3396], ["O", 0.4804, 0.7868, 0.0577], ["O", 0.2799, 0.9479, 0.1878], ["Mg", 0.0051, 0.0933, 0.3752], ["O", 0.8795, 0.5873, 0.8977], ["Mg", 0.6003, 0.489, 0.1597], ["O", 0.2202, 0.8487, 0.684], ["O", 0.1404, 0.2245, 0.927], ["O", 0.9936, 0.4614, 0.6006], ["O", 0.3818, 0.6693, 0.316], ["O", 0.1073, 0.6862, 0.3709], ["Mg", 0.4394, 0.4608, 0.9191], ["Mg", 0.3693, 0.9468, 0.6507], ["Mg", 0.2467, 0.3217, 0.3991], ["Mg", 0.6838, 0.201, 0.8574], ["O", 0.3899, 0.4168, 0.3682], ["Mg", 0.9601, 0.2285, 0.8938], ["O", 0.719, 0.4884, 0.0315], ["O", 0.7397, 0.5373, 0.6737], ["Ta", 0.8802, 0.4541, 0.0219], ["O", 0.4472, 0.0639, 0.0267], ["O", 0.5491, 0.3249, 0.2017], ["Ta", 0.4952, 0.2167, 0.0812], ["Mg", 0.7076, 0.5573, 0.8618], ["Mg", 0.5208, 0.8853, 0.4357], ["O", 0.3286, 0.3594, 0.8033], ["O", 0.5708, 0.4543, 0.7971], ["Mg", 0.0482, 0.8308, 0.3002], ["O", 0.867, 0.0721, 0.5154], ["O", 0.0217, 0.8589, 0.134]]}, "run_times": ["r²SCAN and HSE06 on the channel's crystal in our DFT code (4 atoms): 11 s on 16 vCPUs (Intel Xeon).", "melt, quench and vibrations of the glass with PET-MAD, 6 runs (115 atoms): 1,229 to 3,295 s each on 4 vCPUs (AMD EPYC, Intel Xeon).", "r²SCAN relaxation of the glass in our DFT code, 6 runs (115 atoms): 214 to 335 s each on 16 vCPUs (AMD EPYC, Intel Xeon).", "levels of the glass in our DFT code, once with HSE06 and twice with dielectric-dependent PBE0, 6 runs (115 atoms): 270 to 458 s each on 16 vCPUs (AMD EPYC, Intel Xeon).", "melt and quench of the insulator on the channel with PET-MAD, 10 runs (292 atoms): 1,232 to 1,845 s each on 16 vCPUs (AMD EPYC, Intel Xeon).", "r²SCAN relaxation of the stack in our DFT code, 10 runs (382 atoms): 300 to 1,001 s each on 16 vCPUs (AMD EPYC, Intel Xeon)."]}